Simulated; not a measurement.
{"formula": "CrTeSe4", "space_group": "C2/m", "property": "lattice thermal conductivity", "of": {"temperature_K": 600}, "method": {"name": "the phonons' Boltzmann equation with three-phonon, four-phonon and isotope scattering but none by electrons or spins, and wave-like tunnelling between branches, on forces from r²SCAN+rVV10", "program": "The DFT code, phono3py 4.13 and FourPhonon 1.3, with our own scripts for the force constants", "known_error": "In our test on six metals, against the lattice's part in published calculations that have the electrons' scattering, three came within 15% and three were about 2 to 4 times too high, and four carbides and nitrides that we checked for their high values were 4 to 9 times too high."}, "notes": ["The crystal is taken as perfectly ordered, and any mixing of its elements on one kind of site, as in a solid solution, would usually lower the conductivity, and greatly if their masses differ widely.", "The conductivity is a mean over directions, for the perfect lattice as it is at 0 K, whether or not that survives to this temperature.", "The force constants were fitted to the forces in 118 randomly displaced supercells, without the long-range forces of Born charges, which need a gap.", "Across weak bonds the value is the least sure: in three layered crystals, other random supercells moved it by 11 to 24%, and the ratio of the best direction to the worst by up to 37%.", "The forces are those of the antiferromagnetic state that was calculated, at 0 K. Heat that the spins carry is left out, and so is their scattering of phonons. That scattering would lower the lattice's part, above all where the spins are disordered.", "The strongest bonds set the cubic forces' share, which says little of a loosely held atom.", "The carriers' medians are weighted by the heat that each mode carries, and that of the free path needn't be the product of the other two. These medians follow whichever modes still carry the heat, so more scattering can raise them.", "The carriers' speed along a direction is only its part that way, and the figures that name no direction are of the mean.", "Branches are counted from the lowest at each wavevector.", "The phonons' mesh has 2,090 wavevectors, and a listed mode's share of the heat is that of all its equivalent wavevectors together. The modes nearest Γ also stand for the longer waves that the mesh misses, so their shares, and those of the lowest frequencies, depend on the mesh.", "Tunnelling between branches is in the conductivity, and is left out of the shares of the heat and of the medians.", "An element's sites are numbered in the order in which the structure lists them.", "The heat capacity and the diffusivity too are the vibrations' alone.", "The supercells' electrons are smeared by 0.2 eV, which weakens any anomaly that comes from the Fermi surface.", "Wavevectors q are in the reciprocal axes of the conventional cell.", "The values leave out spin–orbit coupling.", "The remaining notes are on the crystal's structure and ground state.", "r²SCAN+rVV10 can give a metal moments that are too large, or that the real one lacks, and can choose the wrong order."], "caution": "The crystal's structure or ground state is in some doubt; see the notes after the results.", "values": {"conductivity_W_per_m_K": 4.1, "conductivity_by_axis_W_per_m_K": {"a": 1.7, "b": 6.4, "c": 5.4}, "principal_conductivities_W_per_m_K": [0.63, 5.4, 6.4], "isotopically_pure_conductivity_W_per_m_K": 4.2, "conductivity_in_100_nm_grains_W_per_m_K": 3.0, "conductivity_by_axis_within_one_100_nm_grain_W_per_m_K": {"a": 1.2, "b": 4.9, "c": 3.8}, "frequency_below_which_heat_is_carried_in_100_nm_grains_cm-1": {"50%": 58, "90%": 110}, "percent_of_heat_by_the_lowest_three_branches_in_100_nm_grains": 70, "lattice_thermal_diffusivity_mm2_per_s": 2.4, "isochoric_heat_capacity_MJ_per_m3_K": 1.69, "heat_carriers": {"median_free_path_nm": 24, "median_speed_km_per_s": 2.3, "median_lifetime_ps": 8.8, "percent_of_heat_capacity_that_carries_half_the_heat": 2.5}, "heat_carriers_along_the_best_direction": {"median_speed_km_per_s": 1.9, "median_lifetime_ps": 8.0, "percent_of_heat_capacity_that_carries_half_the_heat": 2.3}, "heat_carriers_along_the_worst_direction": {"median_speed_km_per_s": 0.86, "median_lifetime_ps": 20, "percent_of_heat_capacity_that_carries_half_the_heat": 0.31}, "frequency_below_which_heat_is_carried_cm-1": {"50%": 49, "90%": 99}, "percent_of_heat_by_frequency_cm-1": {"0 to 20": 10, "20 to 40": 26, "40 to 60": 25, "60 to 80": 17, "80 to 100": 11, "100 to 120": 4, "120 to 140": 2, "over 140": 5}, "percent_of_heat_by_branch": {"1": 15, "2": 28, "3": 33, "4": 10, "5": 7, "6": 1, "7 to 18": 6}, "modes_that_carry_the_most_heat": [{"branch": 3, "at": "q = (0, 0, 1/11)", "equivalent_wavevectors": 2, "frequency_cm-1": 21, "speed_km_per_s": 4.5, "lifetime_ps": 73, "percent_of_heat": 1.9}, {"branch": 3, "at": "q = (0, 1/19, 0)", "equivalent_wavevectors": 2, "frequency_cm-1": 20, "speed_km_per_s": 4.3, "lifetime_ps": 66, "percent_of_heat": 1.5}, {"branch": 2, "at": "q = (1/5, 0, −1/11)", "equivalent_wavevectors": 2, "frequency_cm-1": 12, "speed_km_per_s": 2.6, "lifetime_ps": 160, "percent_of_heat": 1.5}, {"branch": 3, "at": "q = (1/5, 1/19, −1/11)", "equivalent_wavevectors": 4, "frequency_cm-1": 30, "speed_km_per_s": 4.3, "lifetime_ps": 29, "percent_of_heat": 1.2}, {"branch": 3, "at": "q = (1/5, 1/19, 0)", "equivalent_wavevectors": 4, "frequency_cm-1": 22, "speed_km_per_s": 3.9, "lifetime_ps": 35, "percent_of_heat": 1.2}, {"branch": 2, "at": "q = (0, 1/19, 1/11)", "equivalent_wavevectors": 4, "frequency_cm-1": 18, "speed_km_per_s": 2.7, "lifetime_ps": 60, "percent_of_heat": 1.0}, {"branch": 3, "at": "q = (0, 1/19, 1/11)", "equivalent_wavevectors": 4, "frequency_cm-1": 30, "speed_km_per_s": 4.3, "lifetime_ps": 23, "percent_of_heat": 1.0}, {"branch": 2, "at": "q = (1/5, 1/19, 0)", "equivalent_wavevectors": 4, "frequency_cm-1": 16, "speed_km_per_s": 2.7, "lifetime_ps": 56, "percent_of_heat": 0.9}], "heat_capacity_weighted_anharmonic_linewidth_percent_of_frequency": 2.3, "cubic_forces_at_classical_thermal_displacements_percent_of_harmonic": 25, "four_phonon_percent_of_heat_carrying_phonons_scattering": 10, "tunnelling_percent_of_conductivity": 2}, "structure": {"cell": {"a": 13.38, "b": 3.734, "c": 6.553, "beta": 117.47}, "sites": [["Cr", "2a", 0, 0, 0], ["Te", "2d", 0, 0.5, 0.5], ["Se", "4i", 0.1307, 0, 0.8179], ["Se", "4i", 0.38, 0, 0.7372]], "relaxed_in": "r²SCAN+rVV10", "starting_structure": "a calculated one from the Alexandria database"}, "ground_state": {"method": "r²SCAN+rVV10", "program": "dft", "energy_above_hull_meV_per_atom": 19, "magnetic_order": "antiferromagnetic", "kind_of_order_is_decided_in_this_method": false}, "notes_on_the_results": {"notes": ["The direction of the lowest principal value lies 1° from the normal to b and c.", "In r²SCAN+rVV10 the crystal has no gap, or one of under 0.1 eV. Heat that electrons carry, which is most of a good metal's, is left out, and so is their scattering of phonons. In our test, InAs, InSb and black phosphorus, whose calculated gaps are under 0.1 eV, came within 13% of their measured conductivities. Cu, TiC and θ-TaN came within 15% of the lattice's part in published calculations that have that scattering, but W was 4 times as high. Al was about 2 to 3.5 times as high as published even without it. TiN, HfN, TaC and NbC, which were checked for their high values, were 4 to 9 times as high as published lattice parts.", "The conductivity would be 13% higher without four-phonon scattering, and 8% lower in the relaxation-time approximation.", "Our own correction for the longest sound waves, which phono3py's mesh samples poorly, gives 7% of the conductivity.", "The grains' walls are taken to scatter every phonon. The conductivity in grains includes 0.10 W/(m K) of tunnelling, which was calculated again with the walls' scattering added to the modes' widths. The values by axis within one grain include tunnelling.", "By the fitted force constants, the lowest optical mode at Γ is 74 cm⁻¹, with 68% of its kinetic energy on Se (42% on Se2 and 26% on Se1), 20% on Te and 12% on Cr; and the lowest mode of the waves that double the cell, at the zone-boundary point q = (1, 0, 0), is 21 cm⁻¹, moving the atoms mostly along b, with 58% of its kinetic energy on Se (29% on Se2 and 28% on Se1), 32% on Te and 10% on Cr. Under 40 cm⁻¹ the fit can be off by tens of cm⁻¹, and can hide a weak instability. A mode can be low because its atoms are heavy, so these shares needn't show which atom is held most loosely.", "A separate calculation of its harmonic spectrum, by frozen waves, found no imaginary mode at its own wavevectors.", "The remaining notes are on the crystal's structure and ground state.", "Another structure of this formula, one from Alexandria in space group P2/m, lies 5 meV per atom below the crystal.", "The magnetic order is undecided, since the lowest states are too close to rank with confidence.", "The ground state's bands, in r²SCAN+rVV10, touch or overlap only slightly, and that functional can close a real gap."]}, "run_times": {"this_property": ["Drawing of randomly displaced supercells: 1 s on 4 vCPUs (AMD EPYC).", "r²SCAN+rVV10 single point, 122 runs (spin-polarised): from 28 s (36 atoms, 24 k-points) to 3.7 min (60 atoms, 28 k-points) on 16 vCPUs, summing to 3.5 h.", "phono3py and FourPhonon, phonon Boltzmann transport with three-phonon scattering and randomly sampled four-phonon processes, after a fit of force constants to given forces (6 atoms, 2,090 three-phonon q-points): 5.0 min on 16 vCPUs (AMD EPYC).", "Together these used 57 vCPU-hours."]}}